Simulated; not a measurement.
{"formula": "La3Ga5ZrO14", "space_group": "P321", "property": "Raman spectrum", "method": {"name": "harmonic modes at Γ, from force constants, Born charges and Raman tensors by perturbation theory in r²SCAN, with Placzek's formula for a powder's areas at 532 nm and 300 K, off resonance", "program": "The DFT code, with our own scripts for the modes, their symmetries and their areas", "known_error": "In our tests on 40 insulators, half of 110 measured Raman lines were met within 1.4%, and nine in ten within 7%; the line of largest area was the one that is measured strongest in 8 of 10 crystals (whose spectra we took from memory), and no efficiency was set against a measured one."}, "notes": ["Strongest means of largest area. Widths aren't calculated, and a narrow line may stand taller.", "Only a few kinds of bond are examined in naming a mode's motion, so it may also stretch others.", "Polar modes are given at their transverse frequencies, with only the Raman area that is scattered within about 15 cm⁻¹ of those. Their longitudinal and oblique waves scatter at other frequencies, and are left out of the lines, the total and the shares.", "Stability away from Γ wasn't calculated.", "The remaining notes are on the crystal's structure and ground state.", "The gap in r²SCAN is typically 20 to 30% too narrow, by our tests."], "caution": "Some of these results are doubtful; see the notes after them.", "values": {"lines_allowed_by_symmetry": 32, "strongest_line_cm-1": 411, "strongest_line_percent_of_area": 13, "strongest_line_efficiency_1e-9_per_cm_per_sr": 42, "total_efficiency_1e-9_per_cm_per_sr": 330, "lines": [{"frequency_cm-1": 87, "symmetry": "E", "area_percent_of_strongest": 20, "kinetic_energy_and_motion": "La 79%"}, {"frequency_cm-1": 95, "symmetry": "E", "area_percent_of_strongest": 36, "kinetic_energy_and_motion": "La 43%, Ga 37%, O 15%"}, {"frequency_cm-1": 104, "symmetry": "E", "area_percent_of_strongest": 14, "kinetic_energy_and_motion": "La 41%, Ga 31%, O 24%"}, {"frequency_cm-1": 118, "symmetry": "E", "area_percent_of_strongest": 16, "kinetic_energy_and_motion": "Ga 47%, La 32%, O 21%"}, {"frequency_cm-1": 121, "symmetry": "A1", "area_percent_of_strongest": 17, "kinetic_energy_and_motion": "La 86%"}, {"frequency_cm-1": 169, "symmetry": "E", "area_percent_of_strongest": 26, "kinetic_energy_and_motion": "O 62%, Ga 19%"}, {"frequency_cm-1": 170, "symmetry": "A1", "area_percent_of_strongest": 5, "kinetic_energy_and_motion": "Ga 69%, O 31%"}, {"frequency_cm-1": 172, "symmetry": "E", "area_percent_of_strongest": 36, "kinetic_energy_and_motion": "Ga 41%, O 40%, La 18%"}, {"frequency_cm-1": 199, "symmetry": "E", "area_percent_of_strongest": 28, "kinetic_energy_and_motion": "O 39%, La 23%, Ga 19%"}, {"frequency_cm-1": 200, "symmetry": "A1", "area_percent_of_strongest": 5, "kinetic_energy_and_motion": "Ga 58%, O 31%"}, {"frequency_cm-1": 223, "symmetry": "E", "area_percent_of_strongest": 32, "kinetic_energy_and_motion": "O 52%, Ga 46%"}, {"frequency_cm-1": 235, "symmetry": "E", "area_percent_of_strongest": 45, "kinetic_energy_and_motion": "O 63%, Ga 35%"}, {"frequency_cm-1": 248, "symmetry": "A1", "area_percent_of_strongest": 29, "kinetic_energy_and_motion": "O 95%"}, {"frequency_cm-1": 266, "symmetry": "E", "area_percent_of_strongest": 28, "kinetic_energy_and_motion": "Ga 44%, O 33%, Zr 20%"}, {"frequency_cm-1": 276, "symmetry": "E", "area_percent_of_strongest": 14, "kinetic_energy_and_motion": "O 58%, Ga 35%"}, {"frequency_cm-1": 308, "symmetry": "E", "area_percent_of_strongest": 57, "kinetic_energy_and_motion": "O 89%"}, {"frequency_cm-1": 315, "symmetry": "E", "area_percent_of_strongest": 6, "kinetic_energy_and_motion": "O 79%, Ga 18%"}, {"frequency_cm-1": 343, "symmetry": "E", "area_percent_of_strongest": 4, "kinetic_energy_and_motion": "O 86%"}, {"frequency_cm-1": 346, "symmetry": "A1", "area_percent_of_strongest": 35, "kinetic_energy_and_motion": "O 76%, Ga 22%"}, {"frequency_cm-1": 411, "symmetry": "E", "area_percent_of_strongest": 100, "kinetic_energy_and_motion": "O 93%"}, {"frequency_cm-1": 466, "symmetry": "E", "area_percent_of_strongest": 20, "kinetic_energy_and_motion": "O 81%, Ga 15%"}, {"frequency_cm-1": 491, "symmetry": "E", "area_percent_of_strongest": 12, "kinetic_energy_and_motion": "O 84%, Ga 15%; stretches Ga–O"}, {"frequency_cm-1": 505, "symmetry": "A1", "area_percent_of_strongest": 33, "kinetic_energy_and_motion": "O 82%, Ga 18%; stretches Ga–O"}, {"frequency_cm-1": 540, "symmetry": "E", "area_percent_of_strongest": 4, "kinetic_energy_and_motion": "O 87%"}, {"frequency_cm-1": 565, "symmetry": "A1", "area_percent_of_strongest": 59, "kinetic_energy_and_motion": "O 98%"}, {"frequency_cm-1": 581, "symmetry": "E", "area_percent_of_strongest": 2, "kinetic_energy_and_motion": "O 92%; stretches Ga–O"}, {"frequency_cm-1": 632, "symmetry": "E", "area_percent_of_strongest": 6, "kinetic_energy_and_motion": "O 90%; stretches Ga–O"}, {"frequency_cm-1": 660, "symmetry": "A1", "area_percent_of_strongest": 68, "kinetic_energy_and_motion": "O 91%; stretches Ga–O"}, {"frequency_cm-1": 664, "symmetry": "E", "area_percent_of_strongest": 18, "kinetic_energy_and_motion": "O 90%; stretches Ga–O"}, {"frequency_cm-1": 695, "symmetry": "A1", "area_percent_of_strongest": 7, "kinetic_energy_and_motion": "O 97%; stretches Ga–O"}, {"frequency_cm-1": 714, "symmetry": "E", "area_percent_of_strongest": "<1", "kinetic_energy_and_motion": "O 94%; stretches Ga–O"}, {"frequency_cm-1": 752, "symmetry": "A1", "area_percent_of_strongest": 3, "kinetic_energy_and_motion": "O 95%; stretches Ga–O"}], "optical_modes_by_where_symmetry_allows_them": {"Raman": "10A1", "infrared": "12A2", "Raman and infrared": "22E"}, "mean_electronic_permittivity": 3.86}, "structure": {"cell": {"a": 8.301, "c": 5.168}, "sites": [["La", "3e", 0.4267, 0, 0], ["Ga", "2d", "1/3", "2/3", 0.469], ["Ga", "3f", 0.7529, 0, 0.5], ["Zr", "1a", 0, 0, 0], ["O", "2d", "1/3", "2/3", 0.818], ["O", "6g", 0.083, 0.2295, 0.7551], ["O", "6g", 0.1467, 0.6875, 0.3032]], "relaxed_in": "r²SCAN", "starting_structure": "a calculated one from the Materials Project"}, "ground_state": {"method": "r²SCAN", "program": "dft", "energy_above_hull_meV_per_atom": 4, "magnetic_order": "none"}, "notes_on_the_results": {"notes": ["The line at 660 cm⁻¹ is 68% as strong as the strongest, so the calculation's error could make them change places.", "For the three strongest lines, the sites with at least 15% of the kinetic energy are: O2 (85%) in the E line at 411 cm⁻¹; O1 (80%) in the A1 line at 660 cm⁻¹; O2 (90%) in the A1 line at 565 cm⁻¹. An element's sites are numbered in the structure's order.", "The polar mode at 29 cm⁻¹ is so soft that a small error in the forces would move it far."]}, "run_times": {"this_property": ["r²SCAN DFPT Γ-point phonons, permittivity and Born charges with their ground state (23 atoms, 36 k-points, further k-points of its own for the field's response): 6.8 min on 4 vCPUs (Intel Xeon Platinum 8175M).", "r²SCAN DFPT Raman tensors and χ⁽²⁾ with their ground state (23 atoms, 12 k-points, 36-point k-mesh for the density and further k-points of its own for the field's response): 95 s on 16 vCPUs (AMD EPYC).", "Together these used 52 vCPU-minutes."]}}